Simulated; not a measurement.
{"formula": "La4Bi2S9", "space_group": "Pnma", "property": "point defect", "of": {"defect": "Zr on La's site", "site": ["La", "4c", 0.0509, 0.25, 0.2444]}, "method": {"name": "DD-RSH-CAM supercell at one k-point, with the atoms held where r²SCAN+rVV10 left them after a search in PBEsol, and corrected for its size", "program": "VASP 6.6.1, with our DFT code for the band gap and the permittivities, and pydefect 0.10.1 for the correction", "known_error": "Seventeen donors' levels were 0.19 eV from measured ones on average, but the six deeper than 0.1 eV were 0.4 off and the worst 1.7."}, "notes": ["Charges from +1 to −1 were calculated, in a supercell of 180 atoms whose images lie 12.1 Å apart. There, at one mean-value k-point, away from Γ, VASP relaxed 14 defect structures with PBEsol, and then, with r²SCAN+rVV10, the best at each charge that the defect held. A relaxation stops, often at its first step in the second functional, once it is predicted to gain under 4 meV more in the first or 8 meV in the second, and that gain is counted. One that runs out of steps may have up to 50 meV left. The size correction (after Kumagai and Oba) uses a static permittivity of 23 to 30 by axis. Of three sites it is on the one that is lowest at a charge of +1, by 0.09 and 0.20 eV in PBEsol. Its other charges were started only there, and on another site its levels may differ. Of the four sites that La has, only three were calculated.", "VASP then ran DD-RSH-CAM on two of the defect's structures and on the perfect cell, with the atoms held. Those are the states that were stable in r²SCAN or might become so, with any other spin that lay lowest in PBEsol but that neither of the two could hold, and the hybrid hasn't tested any other charge. The valence-band top is the perfect cell's highest level, moved by r²SCAN's step from its k-point to the true top, and the gap of 1.8 eV is DD-RSH-CAM's by our DFT code. These values leave out spin–orbit coupling, which narrows the ground state's gap by 0.03 eV. DD-RSH-CAM's share of exact exchange falls from 100% at short range to 12% at long range, which is the inverse of the crystal's electronic permittivity, and is half way between at 0.4 Å.", "The exact exchange is cut off at 10.2 Å, the radius of a sphere of the supercell's volume, but the nearest images lie only 12.1 Å apart. A bond's or an ion's electrons spread over an Å or two, so they partly exchange with their own copies, which lowers the valence band, and can put a level in DD-RSH-CAM too high in the gap by perhaps 0.2 eV."], "caution": "Some of these results are doubtful; see the notes after them.", "structure": {"cell": {"a": 28.467, "b": 4.025, "c": 12.907}, "sites": [["La", "4c", 0.0509, 0.25, 0.2444], ["La", "4c", 0.1866, 0.25, 0.1124], ["La", "4c", 0.3075, 0.25, 0.9319], ["La", "4c", 0.3206, 0.25, 0.2674], ["Bi", "4c", 0.0606, 0.25, 0.5742], ["Bi", "4c", 0.4344, 0.25, 0.4445], ["S", "4c", 0.1341, 0.25, 0.9013], ["S", "4c", 0.1453, 0.25, 0.322], ["S", "4c", 0.1574, 0.25, 0.598], ["S", "4c", 0.2558, 0.25, 0.7358], ["S", "4c", 0.2687, 0.25, 0.469], ["S", "4c", 0.3881, 0.25, 0.6286], ["S", "4c", 0.4396, 0.25, 0.2115], ["S", "4c", 0.4602, 0.25, 0.9049], ["S", "4c", 0.4987, 0.25, 0.6119]], "relaxed_in": "r²SCAN+rVV10", "starting_structure": "a calculated one from the Materials Project"}, "values": {"stable_charges": null, "transition_levels": null}, "ground_state": {"method": "r²SCAN+rVV10", "program": "our DFT code", "energy_above_hull_meV_per_atom": 13, "magnetic_order": "none"}, "notes_on_the_results": {"notes": ["Its levels in DD-RSH-CAM aren't settled, since the exact exchange reaches too far for a supercell of this shape.", "Counting from the valence-band top, the study from r²SCAN+rVV10's energies, in HSE06's gap of 1.7 eV, has (+1/−1) at 1.56 eV. That puts (+1/−1) 0.15 eV below HSE06's conduction-band bottom.", "These further numbers aren't settled. By DD-RSH-CAM's own states, at +1 and −1, (+1/−1) lies 0.18 eV below the conduction-band bottom.", "The remaining notes are on the crystal's structure and ground state.", "Spin–orbit coupling narrows the gap in r²SCAN+rVV10 little, if at all. In our tests on such compounds of Pb, Bi or Po, that gap was typically 20 to 30% narrower than HSE06's, which may itself be too wide."]}, "run_times": {"this_property": ["Our DFT code, r²SCAN DFPT permittivity and Born charges with their ground state (60 atoms, 16 k-points, further k-points of its own for the field's response): 2.7 min on 16 vCPUs (AMD EPYC).", "Our DFT code, RPA@r²SCAN dielectric matrix at one q-point with its ground state (60 atoms, 2 k-points, 6,170 empty bands, 100 eV screening cutoff): 38 min on 16 vCPUs (AMD EPYC).", "Our DFT code, DD-RSH-CAM single point (60 atoms, 6 k-points): 15 min on 32 vCPUs (Intel Xeon).", "Our DFT code, r²SCAN single point, 2 runs (60 atoms): 23 s (10 k-points) and 47 s (28 k-points) on 16 vCPUs (AMD EPYC).", "Our DFT code, r²SCAN single point with band energies, 2 runs (60 atoms, 10 k-points): 35 s (bands at 9 k-points) and 99 s (bands at 40 k-points) on 16 vCPUs (AMD EPYC).", "Our DFT code, HSE06 single point (60 atoms, 6 k-points): 12 min on 32 vCPUs (AMD EPYC).", "Our DFT code, r²SCAN single point with band energies (60 atoms, 21 k-points, bands at 4 k-points): 21 s on 16 vCPUs (AMD EPYC).", "Our DFT code, r²SCAN DFPT Γ-point phonons, permittivity and Born charges with their ground state (60 atoms, 16 k-points, further k-points of its own for the field's response): 15 min on 16 vCPUs (AMD EPYC).", "pydefect, finite-size charge corrections, 19 runs: 2 to 5 s each on 4 vCPUs, summing to 63 s.", "Its runs, timed or not, include those on the perfect crystal, and the semilocal search for the defect's structures."]}}